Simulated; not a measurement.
{"title": "Solution and diffusion of C in amorphous TiN", "host": "amorphous TiN", "guest": "C", "method": "Plane-wave PAW DFT in VASP 6.6.1, as means over periodic cells of 100 to 120 atoms that learned potentials quenched. The learned potential PET-MAD-S 1.6 mapped the guest's sites and hops. r²SCAN chose among them, and relaxed the lowest site and the highest saddle. PBEsol and RPBE are single points on those structures, scaled to their own volumes of the host, and may themselves prefer others. The searches, relaxations and vibrations used 400 eV, the k-point (¼, ¼, ¼), Gaussian smearing of 0.15 eV and, for most elements, cheaper PAW files. The final single points used 500 eV, a shifted 2×2×2 mesh and smearing of 0.1 eV, extrapolated to none, with the files C_GW_new, N_GW_new, Ti_sv. Atoms were moved without spin. r²SCAN's final run was repeated from starting moments for the glass alone, and for another structure if that or a rough test of its own gained over 0.01 eV. The lower counts, and the other methods have no spin. r²SCAN favours moments, so a few μB in a cell needn't mean that the real glass is magnetic. The potential's own forces on the glass alone were subtracted from it, and we added weak springs against the glass's rearrangements, which it puts too low. Sites and tops were ranked by DFT's single points, less the potential's estimate of their further relaxation, and it also chose the steps of DFT's relaxations. The highest saddle was converged on DFT's forces, has a negative curvature along its mode, and was relaxed to both sides. The energies of the other sites and tops are r²SCAN's single points at structures that the potential relaxed, and so are too high, and can lie over the converged saddle. The chain's neighbours and jumps are all the potential's, and its sample of places is spread evenly over the potential's ranking.", "lab_check": "This sort of case hasn't been checked against measurements. For H in metallic glasses, the same calculation mostly gave barriers that were too high, by 30 to 80%, and too low a D.", "known_errors": "Six cells with H, O or F were repeated in r²SCAN in four ways: on a 3×3×3 mesh, at 600 eV with more exact PAW files, relaxed on the final settings, and in a second program (our DFT code). The activation energy of diffusion moved by at most 0.08 eV or 6%, and the solution energy by at most 0.03 eV or 14% for H, and 0.11 eV or 3% for O and F. The search can err by more. A harder map, from another seed, changed neither energy in three cells with H. In six with O or F it left the solution energy alone, and changed the activation energy by −7 to +3%, or once by −13% through a fall of the glass's own. In three with Cl it moved the solution energy by −0.9 to +0.2 eV (up to 70%), and the activation energy by −8 to +39%. Relaxing four more sites in DFT gave a lower total energy in 2 of 12 cells with O or F, by 8 and 24% of the activation energy, perhaps through falls of the glass's own. No other guest had these tests. They came before a further search, with the guest in each host atom's place, which a cell names if it had it. Between the cells of one glass, the activation energy of diffusion has a standard deviation of about 15%. The solution energy's is 0.06 eV for H in alloys and 0.2 eV in nitrides and carbides (of a typical 0.4 eV), 0.2 to 0.3 eV for N, O and F (about 10%), 0.3 to 0.4 eV for B, C and Cl (35 to 50%), and 0.2, 0.45 and 0.7 eV for He, S and Ar (about 20%). Br's is 0.7 eV, as large as its typical value. A smaller difference between two hosts may be chance.", "the_host": {"cells": "2 periodic cells with no surface, chosen from four or five for a low energy and no strong Bragg peak, though so small a cell can be partly ordered or demixed. Learned potentials quenched them from the melt (PET-MAD-S 1.6 at about 700 and 2000 K/ps), with springs to keep hot anions from pairing. The learned PET-MAD-S 1.6 annealed each briefly and kept whichever of 340 or more local disturbances, swaps of unlike atoms among them, lowered it, and r²SCAN relaxed it to about zero stress, in our DFT code, which also gave its density and modulus. Such a glass can still settle further, and a deposited film can be more porous, less pure or crystalline.", "atoms_in_a_cell": {"N": 60, "Ti": 60}, "density_g_cm3": 4.77, "rough_bulk_modulus_GPa": 200.0}, "definitions": "The guest is one added, neutral atom in a cell of fixed size. No atom is taken out, so a slow reaction with the film could end lower. Its solution energy is that of the lowest site found, over the glass and one atom's share of diamond, in the same method. The activation energy of permeation is that of the highest saddle on the lowest chain of hops found that repeats without end, in whichever direction is easiest, from the same zero, and can be negative. That of diffusion is the difference of the two. Both are for a dilute guest that has found the lowest site, with no pores, surfaces or other guests, and none of the three includes vibrations. A chain restores the glass once in each period, so any easier way that leaves it changed, as by trading places with its atoms, is missed. Sites at which the potential shows that the glass has had a fall of its own aren't used. Where DFT still finds that the glass's moves at the site or the saddle lower it without the guest, that energy counts from the lower glass. The guest's own damage can hide such a fall, and none is taken out of the total energies of the chain and the other places. Vibrations are the guest's own, harmonic, with the host held, and at the saddle the two highest count. All three can be real there, since the unstable mode also moves the host. A zero-point term is to be added to its energy. D can be off by several orders of magnitude, and by most when cold. It's the chain's mean squared jump times the quantum harmonic rate from the lowest site over the highest saddle, with no tunnelling, no other sites filled and no other saddles. Its mean over the cells is geometric. A partial volume comes from the rise in pressure and the host's rough bulk modulus, and so does the estimated change at a relaxed volume, which isn't included in any value. Neighbours are at most 15% farther than the nearest atom, or 28% once each distance is divided by the sum of the two covalent radii. atoms_near gives the x, y and z from the guest, in Å, of the atoms within 3.4 Å. Charges are Bader's.", "means_over_the_cells": {"solution_energy_eV": {"r²SCAN": -0.71, "PBEsol": -0.35, "RPBE": -0.47}, "activation_energy_of_permeation_eV": {"r²SCAN": 3.28, "PBEsol": 3.34, "RPBE": 3.05}, "activation_energy_of_diffusion_eV": {"r²SCAN": 3.93, "PBEsol": 3.47, "RPBE": 3.32}, "zero-point_terms_eV": {"r²SCAN": {"activation_energy_of_diffusion": -0.01}}, "log10_of_D_in_m²_per_s": {"25 °C": {"r²SCAN": -73.3, "PBEsol": -65.4, "RPBE": -62.9, "spread": 10.4}, "100 °C": {"r²SCAN": -59.9, "PBEsol": -53.6, "RPBE": -51.6, "spread": 8.3}, "400 °C": {"r²SCAN": -36.2, "PBEsol": -32.7, "RPBE": -31.6, "spread": 4.6}}}, "methods_agree_on_the_sign_of": {"solution_energy": true, "activation_energy_of_permeation": true}, "methods'_spread_as_a_%_of_the_activation_energy_of_diffusion": 16, "by_cell": {"cell 1": {"search": "On the potential, 220 starts, 100 shakes of the lower sites and 773 rough paths gave sites at 157 places over 1 Å apart, and 62 saddles. No saddles were found to join 40 of the paths that were refined, which count by their highest points. Of its 254 minima, 5 weren't used, as the glass there had made a move that, on the potential, also lowers it without the guest. In its further search for the lowest site, 1650 starts had the guest in a host atom's place, and that atom in a hole beside it.", "solution_energy_eV": {"r²SCAN": -0.77, "PBEsol": -0.59, "RPBE": -0.68}, "no_activation_energy": "DFT converged no saddle at the highest top of the lowest chain. r²SCAN's single point at the potential's structure for that top lies 3.9 eV over the lowest site, in total energy on the searches' settings.", "r²SCAN": {"lowest_site": {"neighbours_Å": "Ti 2.10, Ti 2.12, Ti 2.13, Ti 2.15, Ti 2.20, Ti 2.28", "charge_e": -2.06, "cell's_moment_μB": {"with_the_guest": 0.0, "glass_alone": 0.0}, "wavenumbers_per_cm": "459, 546, 638", "partial_volume_Å³": 7.5, "estimated_change_at_a_relaxed_volume_eV": -0.05, "host's_largest_move_Å": "N 2.69", "without_the_guest": "the glass relaxes to another state, at +0.42 eV on the searches' settings", "atoms_near": "Ti 2.01 -0.17 -0.56; Ti -0.61 1.50 -1.37; Ti -1.96 0.07 0.82; Ti 0.06 -1.89 1.02; Ti 0.90 0.84 1.82; Ti -1.08 -1.24 -1.58; N -1.72 -2.20 0.18; N 1.92 -2.09 0.14; N -2.87 0.36 -0.93; N -0.76 0.33 -2.98; N 0.56 -1.04 2.88; N 2.85 0.30 1.41"}, "total_energies_over_the_lowest_site's_on_the_searches'_settings_eV": {"an_even_sample_of_the_places": [["1 N, 6 Ti", 1.78], ["1 N, 4 Ti", 2.25], ["1 N, 4 Ti", 2.4], ["1 N, 5 Ti", 3.05], ["1 N, 6 Ti", 3.01], ["1 N, 4 Ti", 3.85], ["1 N, 4 Ti", 3.83], ["1 N, 5 Ti", 4.48], ["2 N, 4 Ti", 4.83], ["2 N, 5 Ti", 5.6]]}}}, "cell 2": {"search": "On the potential, 220 starts, 100 shakes of the lower sites and 824 rough paths gave sites at 148 places over 1 Å apart, and 90 saddles. No saddles were found to join 31 of the paths that were refined, which count by their highest points. In its further search for the lowest site, 1608 starts had the guest in a host atom's place, and that atom in a hole beside it.", "solution_energy_eV": {"r²SCAN": -0.65, "PBEsol": -0.12, "RPBE": -0.27}, "activation_energy_of_permeation_eV": {"r²SCAN": 3.28, "PBEsol": 3.34, "RPBE": 3.05}, "activation_energy_of_diffusion_eV": {"r²SCAN": 3.93, "PBEsol": 3.47, "RPBE": 3.32}, "r²SCAN": {"lowest_site": {"neighbours_Å": "Ti 2.00, Ti 2.11, Ti 2.12, Ti 2.16, Ti 2.51", "charge_e": -1.82, "cell's_moment_μB": {"with_the_guest": 0.0, "glass_alone": 0.0}, "wavenumbers_per_cm": "326, 542, 677", "partial_volume_Å³": 4.1, "estimated_change_at_a_relaxed_volume_eV": -0.02, "host's_largest_move_Å": "N 4.19", "without_the_guest": "the glass relaxes to another state, at +0.81 eV on the searches' settings", "atoms_near": "Ti 1.66 0.10 1.11; Ti -1.59 0.10 -1.38; Ti -0.66 1.89 0.71; Ti 1.09 -1.39 -1.25; Ti -1.76 -0.41 1.74; N -2.51 -1.06 0.04; N -1.63 2.21 -1.03; Ti -1.28 -2.69 0.10; N 2.64 -1.40 0.04; N -0.42 -1.08 -2.86; N 1.19 2.06 2.03; Ti 0.51 0.88 -2.99; N 1.36 2.31 -1.78; N 0.60 -3.18 -0.46; N -1.08 -2.26 2.12; N -2.47 1.61 1.58; N 3.10 1.33 0.25"}, "highest_saddle": {"neighbours_Å": "N 1.44, Ti 2.00, Ti 2.08, Ti 2.24, Ti 2.26, Ti 2.35", "charge_e": -0.82, "cell's_moment_μB": {"with_the_guest": 0.0, "glass_alone": 0.0}, "wavenumbers_per_cm": "407, 576, 795", "partial_volume_Å³": 12.3, "estimated_change_at_a_relaxed_volume_eV": -0.1, "host's_largest_move_Å": "Ti 0.69", "without_the_guest": "the glass relaxes to another state, at +0.09 eV on the searches' settings", "atoms_near": "N 0.57 0.13 1.31; Ti 1.45 1.39 -0.08; Ti -1.56 -1.36 0.15; Ti -1.25 1.42 1.21; Ti 1.33 -1.69 0.69; Ti -1.27 1.06 -1.67; N -2.45 0.56 -0.15; N 1.89 -1.38 -1.35; N 0.43 0.49 -2.73; Ti -0.04 -1.45 -2.57; N -0.26 -3.03 0.37; N 0.69 2.76 1.15; Ti -0.08 -0.41 3.06; N -1.92 -1.76 -1.74"}, "total_energies_over_the_lowest_site's_on_the_searches'_settings_eV": {"an_even_sample_of_the_places": [["6 Ti", 1.73], ["1 N, 3 Ti", 2.68], ["6 Ti", 3.01], ["1 N, 4 Ti", 3.39], ["1 N, 5 Ti", 2.9], ["1 N, 4 Ti", 2.85], ["1 N, 4 Ti", 3.58], ["1 N, 4 Ti", 3.24], ["1 N, 6 Ti", 3.63], ["1 N, 4 Ti", 4.55]], "one_period_of_the_chain": [{"from": "1 N, 5 Ti", "site_eV": 3.4, "jump_Å": 1.4, "through": "1 N, 5 Ti", "converged_saddle_eV": 3.88}, {"from": "1 N, 5 Ti", "site_eV": 2.2, "jump_Å": 0.0, "through": "1 N, 5 Ti", "top_eV": 2.23}, {"from": "1 N, 5 Ti", "site_eV": 2.18, "jump_Å": 1.4, "through": "1 N, 4 Ti", "rough_path's_top_eV": 3.28}, {"from": "1 N, 5 Ti", "site_eV": 2.51, "jump_Å": 1.5, "through": "1 N, 5 Ti", "rough_path's_top_eV": 3.06}, {"from": "1 N, 5 Ti", "site_eV": 2.43, "jump_Å": 2.6, "through": "2 N, 4 Ti", "rough_path's_top_eV": 3.59}, {"from": "1 N, 5 Ti", "site_eV": 1.94, "jump_Å": 1.7, "through": "1 N, 2 Ti", "rough_path's_top_eV": 3.67}, {"from": "1 N, 2 Ti", "site_eV": 3.72, "jump_Å": 0.1, "through": "1 N, 2 Ti", "top_eV": 3.72}, {"from": "1 N, 2 Ti", "site_eV": 3.54, "jump_Å": 0.5, "through": "1 N, 2 Ti", "top_eV": 3.67}, {"from": "2 N, 2 Ti", "site_eV": 3.01, "jump_Å": 1.4, "through": "1 N, 2 Ti", "rough_path's_top_eV": 3.88}, {"from": "1 N, 3 Ti", "site_eV": 1.36, "jump_Å": 1.8, "through": "2 N, 4 Ti", "top_eV": 3.41}, {"from": "1 N, 5 Ti", "site_eV": 2.83, "jump_Å": 1.3, "through": "1 N, 4 Ti", "rough_path's_top_eV": 3.23}, {"from": "1 N, 2 Ti", "site_eV": 2.43, "jump_Å": 1.9, "through": "1 N, 3 Ti", "rough_path's_top_eV": 3.9}, {"from": "1 N, 4 Ti", "site_eV": 2.8, "jump_Å": 2.0, "through": "1 N, 4 Ti", "rough_path's_top_eV": 3.38}, {"from": "1 N, 4 Ti", "site_eV": 1.74, "jump_Å": 1.3, "through": "1 N, 4 Ti", "top_eV": 3.28}, {"from": "1 N, 5 Ti", "site_eV": 1.64, "jump_Å": 2.1, "through": "1 N, 4 Ti", "top_eV": 3.21}, {"from": "1 N, 6 Ti", "site_eV": 2.65, "jump_Å": 0.2, "saddle": "none on the potential"}, {"from": "6 Ti", "site_eV": 1.7, "jump_Å": 2.4, "through": "1 N, 6 Ti", "rough_path's_top_eV": 3.04}, {"from": "1 N, 4 Ti", "site_eV": 2.67, "jump_Å": 0.6, "through": "1 N, 4 Ti", "top_eV": 3.24}, {"from": "1 N, 5 Ti", "site_eV": 2.61, "jump_Å": 1.3, "through": "2 N, 5 Ti", "rough_path's_top_eV": 3.66}, {"from": "1 N, 5 Ti", "site_eV": 3.25, "jump_Å": 1.1, "through": "1 N, 4 Ti", "top_eV": 3.47}, {"from": "1 N, 4 Ti", "site_eV": 3.01, "jump_Å": 1.6, "through": "1 N, 5 Ti", "top_eV": 3.83}, {"from": "1 N, 5 Ti", "site_eV": 2.71, "jump_Å": 0.2, "through": "1 N, 5 Ti", "top_eV": 3.86}, {"from": "2 N, 5 Ti", "site_eV": 3.41, "jump_Å": 0.4, "through": "1 N, 5 Ti", "top_eV": 3.77}]}}}}, "doubts": ["Some of these results are doubtful; see the notes after them."], "notes_on_the_results": {"doubts": ["In cell 1, at the lowest site one of the host's N atoms has moved 2.7 Å, to another place. The search can miss lower sites of that sort, and the way to this one wasn't calculated.", "In cell 2, at the lowest site one of the host's N atoms has moved 4.2 Å, to another place. The search can miss lower sites of that sort, and the way to this one wasn't calculated.", "The mean activation energies are over only 1 of the 2 cells."]}, "run_times": ["r²SCAN relaxation of the glass alone, in VASP, 2 runs (120 atoms): 618 to 642 s each on 16 vCPUs (AMD EPYC, Intel Xeon).", "a map of the guest's sites and hops on the learned potential PET-MAD-S 1.6, 2 runs (121 atoms): 10,392 to 12,433 s each on 32 vCPUs (AMD EPYC, Intel Xeon).", "r²SCAN single points, relaxations and vibrations at the guest's sites, in VASP, 4 runs (121 atoms): 1,385 to 3,720 s each on 32 vCPUs (AMD EPYC, Intel Xeon).", "final r²SCAN single point without spin, in VASP, 7 runs (120 to 121 atoms): 893 to 1,519 s each on 32 vCPUs (AMD EPYC, Intel Xeon).", "final r²SCAN single point with spin, in VASP, 2 runs (120 atoms): 1,602 to 3,485 s each on 32 vCPUs (AMD EPYC, Intel Xeon).", "r²SCAN single points with and without spin, in VASP, 5 runs (121 atoms): 671 to 1,564 s each on 16 vCPUs (AMD EPYC, Intel Xeon).", "final PBEsol single point without spin, in VASP, 7 runs (120 to 121 atoms): 382 to 601 s each on 32 vCPUs (AMD EPYC, Intel Xeon).", "final RPBE single point without spin, in VASP, 7 runs (120 to 121 atoms): 463 to 980 s each on 32 vCPUs (AMD EPYC).", "r²SCAN relaxation of the glass with its guest taken out, in VASP, 15 runs (120 atoms): 822 to 3,002 s each on 16 vCPUs (AMD EPYC, Intel Xeon).", "r²SCAN single points, saddles and vibrations along the guest's chains of hops, in VASP, 2 runs (121 atoms): 8,335 to 35,920 s each on 32 vCPUs (AMD EPYC).", "the guest in the host's atoms' places, on the learned potential PET-MAD-S 1.6, 2 runs (121 atoms): 2,526 to 3,270 s each on 32 vCPUs (AMD EPYC).", "r²SCAN single points of the guest's gas or crystal, in VASP (2 atoms): 66 s on 16 vCPUs (AMD EPYC).", "PBEsol single points of the guest's gas or crystal, in VASP (2 atoms): 42 s on 16 vCPUs (AMD EPYC).", "RPBE single points of the guest's gas or crystal, in VASP (2 atoms): 51 s on 16 vCPUs (AMD EPYC)."]}